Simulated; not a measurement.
{"formula": "Ga2AsP", "space_group": "R3m", "property": "point defect", "of": {"defect": "P on Ga's site", "site": ["Ga", "3a", 0, 0, 0]}, "method": {"name": "HSE06 supercell at one k-point, with the atoms held where r²SCAN left them after a search in PBEsol, and corrected for its size", "program": "VASP 6.6.1, with our DFT code for the band gap and the permittivities, and pydefect 0.10.1 for the correction", "known_error": "This sort of defect wasn't checked systematically, but donors' levels deeper than 0.1 eV were 0.3 eV from measured ones on average, and anion vacancies' 0.5 eV."}, "notes": ["VASP then ran HSE06 on six of the defect's structures and on the perfect cell, with the atoms held. Those are the states that were stable in r²SCAN or might become so, and the hybrid hasn't tested any other charge. The valence-band top is the perfect cell's highest level, moved by r²SCAN's step from its k-point to the true top, and the gap of 1.9 eV is HSE06's by our DFT code.", "Only the nearest neighbours are listed, so longer bonds may be left out.", "The remaining notes are on the crystal's structure and ground state.", "The gap in r²SCAN is typically 20 to 30% too narrow, by our tests."], "caution": "Some of these results are doubtful; see the notes after them.", "values": {"host_band_gap_eV": 1.85, "stable_charges": [2, 1, 0, -1], "transition_levels": [{"charges": "+2/+1", "above_valence_band_eV": 1.01, "below_conduction_band_eV": 0.85}, {"charges": "+1/0", "above_valence_band_eV": 1.04, "below_conduction_band_eV": 0.81}, {"charges": "0/-1", "above_valence_band_eV": 1.84, "below_conduction_band_eV": 0.01}]}, "structure": {"cell": {"a": 3.93, "c": 19.261}, "sites": [["Ga", "3a", 0, 0, 0], ["Ga", "3a", 0, 0, 0.4952], ["As", "3a", 0, 0, 0.6224], ["P", "3a", 0, 0, 0.1226]], "relaxed_in": "r²SCAN", "starting_structure": "a calculated one from the Materials Project"}, "ground_state": {"method": "r²SCAN", "program": "our DFT code", "energy_above_hull_meV_per_atom": 10, "magnetic_order": "none"}, "notes_on_the_results": {"notes": ["Charges from +2 to −4 were calculated, in a supercell of 48 atoms whose images lie 10.4 Å apart. There, at one mean-value k-point, away from Γ, VASP relaxed 26 defect structures with PBEsol, and then, with r²SCAN, the best at each charge that the defect held. A relaxation stops, often at its first step in the second functional, once it is predicted to gain under 4 meV more in the first or 8 meV in the second, and that gain is counted. One that runs out of steps may have up to 50 meV left. The size correction (after Kumagai and Oba) uses a static permittivity of 12.3 to 12.4 by axis. Of two sites it is on the one that is lowest at a charge of +2, by 0.53 eV in PBEsol. Its other charges were started only there, and on another site its levels may differ.", "As the Fermi level rises through the gap, the defect's charge goes from +2 to +1, then 0, then −1. (+2/+1) lies 1.01 eV above the valence-band top and 0.85 eV below the conduction-band bottom. (+1/0) lies 1.04 eV above the valence-band top and 0.81 eV below the conduction-band bottom. (0/−1) lies 1.84 eV above the valence-band top and 0.01 eV below the conduction-band bottom.", "Counting from the valence-band top, the study from r²SCAN's energies, in the same gap, has (+2/+1) at 0.85 eV; (+1/0) at 1.02 eV; (0/−1) at 1.70 eV.", "At a charge of +2, it has 1 P at 2.24 Å and 3 As at 2.36 Å, where Ga had 1 P at 2.36 Å and 3 As at 2.42 Å. At a charge of +1, with one unpaired electron and 63% of the atoms' spin on one As and two P, it has 1 P at 2.36 Å and 3 As at 2.41 to 2.46 Å, where Ga had 1 P at 2.36 Å and 3 As at 2.42 Å. At a charge of 0, it has 1 P at 2.23 Å and 2 As at 2.34 Å, where Ga had 1 P at 2.36 Å and 3 As at 2.42 Å (of which 1 As is now 3.37 Å away), and lies 1.3 Å off the site. At a charge of −1, with one unpaired electron and 54% of the atoms' spin on one P and one As, it has 1 P at 2.17 Å and 2 As at 2.30 to 2.57 Å, where Ga had 1 P at 2.36 Å and 3 As at 2.42 Å (of which 1 As is now 3.44 Å away), and lies 1.4 Å off the site.", "The charge +1 is stable by only 0.02 eV, which is within this method's error, so it may not be stable at all. The level (0/−1) lies so near the conduction-band bottom that the charge −1 may not be stable.", "The remaining notes are on the crystal's structure and ground state.", "Another structure of this formula, one from Alexandria in space group I-42d, lies 6 meV per atom below the crystal."]}, "run_times": {"this_property": ["Our DFT code, r²SCAN single point (4 atoms, 108 k-points): 2 s on 4 vCPUs (AMD EPYC 9R45).", "Our DFT code, HSE06 single point with band energies (4 atoms, 196 k-points, bands at 1 k-point): 16 s on 16 vCPUs (AMD EPYC).", "Our DFT code, r²SCAN single point with band energies (4 atoms, 256 k-points, bands at 4 k-points): 5 s on 4 vCPUs (Intel Xeon 6975P-C).", "Our DFT code, r²SCAN DFPT Γ-point phonons, permittivity and Born charges with their ground state (4 atoms, 256 k-points, 864-point k-mesh for the density and further k-points of its own for the field's response): 1.8 min on 4 vCPUs (AMD EPYC).", "pydefect, finite-size charge corrections, 33 runs: 1 to 3 s each on 4 vCPUs, summing to 72 s.", "Its runs, timed or not, include those on the perfect crystal, and the semilocal search for the defect's structures."]}}